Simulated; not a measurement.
{"formula": "Mg5Pd10Si16", "space_group": "F-43m", "property": "phonon-limited electrical resistivity", "method": {"name": "An attempt at harmonic phonons and their coupling to the electrons by linear response in r²SCAN, without spin–orbit coupling, and then at the Boltzmann equation, whose result our own script scales to the converged plasma energy", "program": "dft", "known_error": "In our tests it gave 0.35 to 1.6 times the measured resistivities of 37 compounds, and typically 0.85 times. Those runs had passed the checks that this one failed."}, "notes": ["The DFT code relaxed the crystal again in r²SCAN, where its volume is the same. Linear response gave its harmonic phonons and their coupling to the electrons, on a mesh that stands for a supercell 13 Å wide. The electrons' smearing of 0.4 eV, with which the phonons were calculated, can hide a weak charge-density wave. For the sums over the Fermi surface, the phonons and their coupling were interpolated onto a much denser mesh."], "caution": "Some of these results are doubtful; see the notes after them.", "structure": {"cell": {"a": 12.579}, "sites": [["Mg", "4a", 0, 0, 0], ["Mg", "16e", 0.3464, 0.3464, 0.3464], ["Pd", "16e", 0.1271, 0.1271, 0.1271], ["Pd", "24f", 0.2637, 0, 0], ["Si", "16e", 0.5717, 0.5717, 0.5717], ["Si", "48h", 0.1838, 0.1838, 0.955]], "relaxed_in": "r²SCAN", "starting_structure": "a measured one from the Crystallography Open Database"}, "values": {"resistivity_300K_microohm_cm": null}, "ground_state": {"method": "r²SCAN", "program": "dft", "energy_above_hull_meV_per_atom": 3, "magnetic_order": "none"}, "notes_on_the_results": {"notes": ["No value is given. It is a semimetal or a poor metal, with a plasma energy of 1.3 eV in r²SCAN, whose few carriers depend too much on the functional and the mesh.", "The run's numbers follow all the same. They may be far off.", "By the Boltzmann equation, phonons give a perfect crystal 219 μΩ cm at 300 K.", "Carriers, in r²SCAN: a plasma energy of 1.28 eV, 0.25 states per eV per atom at the Fermi level, and a root mean square speed of 0.20 × 10⁶ m/s. The density of states is averaged over much less than 0.1 eV, and a mean over that range differs from it.", "Scattering: λ = 0.38, and λ_tr = 0.37 with each collision counted by how much it turns the current. Half of λ_tr comes from phonons under 23.3 meV. The lifetime, by Drude's formula, is 13.7 fs.", "In μΩ cm, the resistivity is 1207 λ_tr over the square of the plasma energy in eV, times 0.91 for how fully 300 K excites the phonons, and times 0.86 for the rest: the current favours the states that scatter least, and the bands change within kT of the Fermi level. With only the temperature and the phonons' excitation changed, as in Ziman's formula, it rises by 0.390% per K at 300 K, and falls to 26.3 μΩ cm at 77 K, where that formula errs high. Half of the resistivity at 77 K comes from phonons under 15.7 meV.", "The mean free path, weighted by the current, is 5.42 nm. A square wire 8 nm wide along an edge of the cubic cell would have 361 μΩ cm, if its walls scatter every electron diffusely. Wires in other directions may differ: in our two tests on cubic metals, they gave up to 7% more in NiAl, and about twice as much in ReO₃.", "By Drude's formula, the resistivity is scaled from the plasma energy on the Fermi surface's mesh to the converged one. The mean free path isn't scaled, and its change with the mesh isn't given. With an eighth of the points on the mesh for the Fermi surface, the resistivity comes out 26% lower, and the wire's differs by 8%. That is usually mostly the coarser mesh's own error, and no error bar. The full mesh's density of states is within 3% of the converged one. The phonons' own mesh wasn't refined. At q = (0.5, 0.5, 0.5) in the reciprocal axes of the cell that is given, where a distortion would double the primitive cell, the phonons are merely interpolated, so an instability there could be missed."]}, "run_times": {"this_property": ["r²SCAN single point (31 atoms, 3×3×3 k-mesh): 14 s on 4 vCPUs (AMD EPYC).", "r²SCAN single point (31 atoms, 6×6×6 k-mesh): 13 s on 16 vCPUs (AMD EPYC).", "r²SCAN relaxation (31 atoms, 5×5×5 k-mesh, 3 steps): 16 s on 16 vCPUs (AMD EPYC).", "r²SCAN DFPT electron–phonon coupling with its ground state, Boltzmann resistivity and Eliashberg equations (31 atoms, 108 k-points, 4-point q-mesh, 2,048-point fine k- and q-mesh): 11 h on 60 vCPUs (Intel Xeon).", "Together these used 634 vCPU-hours."]}}